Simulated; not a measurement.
{"formula": "C2H6FeO6", "space_group": "P2_1/c", "property": "Bader charges", "method": {"name": "r²SCAN+U+rVV10 (U = 2.5 eV on Fe), with Bader's analysis of the density", "program": "our DFT code", "known_error": "In our tests on over 100 crystals, our DFT code's and VASP's mean charges of an element differed by 0.01 e in the median, and by about 0.3 e at most, in perchlorates, where our DFT code's match a calculation with all the electrons."}, "notes": ["Sites are numbered by element in the order of the structure's list, and are given only where an element's atoms differ by 0.05 e or more.", "A Bader charge is not an oxidation state: in a salt it's usually smaller, and in an alloy it also counts how the atoms share the space.", "Our own script averages the atoms' charges, and gives any maximum of the density on a bond between two like atoms of a non-metal or metalloid to those atoms.", "The remaining notes are on the crystal's structure and ground state.", "In our tests on oxides, the gap in r²SCAN with a U missed measured ones by 0.5 eV on average, and was about as often too wide as too narrow.", "r²SCAN+U+rVV10 can choose the wrong magnetic order, or give one to a crystal that really has none."], "structure": {"cell": {"a": 8.694, "b": 6.988, "c": 9.36, "beta": 97.47}, "sites": [["Fe", "2a", 0, 0, 0], ["Fe", "2d", 0.5, 0, 0.5], ["H", "4e", 0.0396, 0.1486, 0.2765], ["H", "4e", 0.1658, 0.0423, 0.6221], ["H", "4e", 0.2057, 0.0972, 0.2328], ["H", "4e", 0.2623, 0.6224, 0.4491], ["H", "4e", 0.293, 0.0977, 0.9786], ["H", "4e", 0.4101, 0.7458, 0.7449], ["C", "4e", 0.1678, 0.6002, 0.0724], ["C", "4e", 0.4748, 0.2003, 0.2113], ["O", "4e", 0.0576, 0.7123, 0.0875], ["O", "4e", 0.0965, 0.1172, 0.1947], ["O", "4e", 0.2232, 0.007, 0.9229], ["O", "4e", 0.2805, 0.6411, 0.0053], ["O", "4e", 0.4056, 0.0906, 0.2875], ["O", "4e", 0.4189, 0.2469, 0.5861]], "relaxed_in": "r²SCAN+U+rVV10 (U = 2.5 eV on Fe)", "starting_structure": "a calculated one from the Materials Project"}, "values": {"mean_charges_e": {"Fe": 1.55, "H": 0.46, "C": 1.69, "O": -1.28}, "charges_of_unlike_sites_e": {"H1": 0.65, "H2": 0.11, "H3": 0.64, "H4": 0.63, "H5": 0.63, "H6": 0.1}, "mean_basin_volumes_Å3": {"Fe": 9.8, "H": 3.1, "C": 6.2, "O": 16.6}}, "ground_state": {"method": "r²SCAN+U+rVV10", "program": "our DFT code", "energy_above_hull_meV_per_atom": 84, "magnetic_order": "antiferromagnetic"}, "run_times": {"this_property": ["Our DFT code, r²SCAN+U+rVV10 single point with Bader charges (60 atoms, 72 k-points, spin-polarised): 1.9 min on 16 vCPUs (AMD EPYC)."]}}